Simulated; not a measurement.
{"formula": "Ag3Cl2F", "space_group": "I4/mmm", "property": "lattice thermal conductivity", "of": {"temperature_K": 300}, "method": {"name": "harmonic phonons by finite displacements in r²SCAN", "program": "Our DFT code for the forces and phonopy 4.13 for the interpolation, with our own scripts for the force constants and sums", "known_error": "In our tests of r²SCAN, 11 of 136 crystals with a measured structure had an imaginary mode, and in 7 crystals whose lowest mode was at 20i to 73i cm⁻¹, VASP's lay within 9 cm⁻¹ of it."}, "notes": ["Wavevectors q are in the reciprocal axes of the conventional cell.", "The remaining notes are on the crystal's structure and ground state.", "r²SCAN puts Cu's and Ag's filled d levels too high, so such a compound's gap is typically 1 to 2 eV too narrow, and can close."], "values": {"conductivity_W_per_m_K": null}, "structure": {"cell": {"a": 3.843, "c": 15.645}, "sites": [["Ag", "2a", 0, 0, 0], ["Ag", "4e", 0, 0, 0.3487], ["Cl", "4e", 0, 0, 0.1629], ["F", "2b", 0, 0, 0.5]], "relaxed_in": "r²SCAN", "starting_structure": "a calculated one, made by putting other elements into a structure from the Materials Project or the Crystallography Open Database and relaxing it with the learned potential PET-OMat"}, "ground_state": {"method": "r²SCAN", "program": "our DFT code", "energy_above_hull_meV_per_atom": 15, "magnetic_order": "none"}, "notes_on_the_results": {"notes": ["No conductivity was calculated, since the Boltzmann equation needs every phonon to be real.", "There are imaginary modes at 2 of the 10 wavevectors that were calculated. The lowest calculated mode is 24i cm⁻¹ at q = (1/2, 0, 0). It has 91% of its kinetic energy on F, and moves the atoms mostly perpendicular to c. F moves furthest. So the crystal would probably distort at 0 K, unless zero-point motion prevents it. Heat can make such a structure stable, which harmonic phonons can't show."]}, "run_times": {"this_property": ["Our DFT code, r²SCAN single point, 9 runs (6 atoms, 256 k-points): 11 to 48 s each on 4 vCPUs (Intel Xeon), summing to 4.5 min.", "Our DFT code, r²SCAN single point, 34 runs: from 6 s (12 atoms, 128 k-points) to 41 s (24 atoms, 64 k-points) on 16 vCPUs, summing to 11 min.", "Our DFT code, r²SCAN DFPT permittivity and Born charges with their ground state (6 atoms, 147 k-points, further k-points of its own for the field's response): 46 s on 4 vCPUs (Intel Xeon).", "phonopy, phonon spectrum and thermal properties from given force constants (6 atoms): 3 s on 4 vCPUs (AMD EPYC).", "phonopy, phonon density of states from given force constants (6 atoms): 2 s on 4 vCPUs (AMD EPYC).", "Together these used 3.3 vCPU-hours."]}}